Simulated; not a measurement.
{"step": "RhF* + H* → Rh* + HF*", "face": "MnP-type RhSi(011)", "about": "Part of a network of reactions for the thermal atomic layer deposition of RhSi on itself. The slab was cut from the crystal at rev-vdW-DF2's lattice (a = 5.570, b = 3.107, c = 6.393 Å), and is 7.0 Å thick, with its lowest 50% of atoms held and Si outermost. In rev-vdW-DF2 it had the lowest surface energy of 38 endings of 9 low-index faces that aren't polar, each in its smallest cell, at chemical potentials midway between those of the film's equilibria with its two neighbouring solids. In rev-vdW-DF2's tests of this slab with Cl, CO and an adatom, a finer k-mesh than the energies' moved an energy of adsorption by up to 0.02 eV (1.2%), and more held layers by 0.05 eV (3.8%), where the percentages are of those energies' mean size. The film is taken to be this form of the crystal, though it may grow in another, or be amorphous.", "method": "Plane-wave PAW DFT in our DFT code. rev-vdW-DF2 made the structures and vibrations, from starts that learned potentials proposed, and r²SCAN+rVV10, optB88-vdW and RPBE are single points on those structures. optB88-vdW is close kin to rev-vdW-DF2, so their agreement shows little, and RPBE has no dispersion, so it binds large fragments too weakly. A star marks what is adsorbed. Each fragment is alone in its cell on a clean face, where a film that grows is crowded and rough. Energies are electronic, with no zero-point energy unless they say so. The slab is Rh48Si48, with its lowest 48 atoms held, in a cell of 1.58 nm² by 22.5 Å, with a dipole correction. Its k-mesh is 2×2 shifted for structures and 2×2 shifted for energies, which are extrapolated from a Gaussian smearing of 0.2 eV. Each energy had a search for lower electronic states. rev-vdW-DF2's also tested for a magnet, and the other methods have spin only where it found one. Wavenumbers are with the slab held still, so by the reduced mass the stretch of a bond to one of its atoms is too low, by up to about half where that atom is much the lighter. Reactants and products are each at their lowest found, and apart, from runs that aren't among those timed here. Atoms count as bonded within 1.22 times the sum of their covalent radii plus 0.1 Å, and hollows of different stacking aren't told apart.", "search": "The learned potential PET-MAD began 36 scans and 80 guesses with the bonds half made, and refined the lowest, which it also tried at 24 other places. Another learned potential climbed from 32 copies of the lowest tops. A second search began from a low pose of RhF* that DFT had relaxed. DFT tried 4 of the lowest paths, and a lower one may exist. Moves between sites and conformers are taken to be faster than the step. One calculator jumped between all these structures, which is the likely cause of any warning on its trajectory's energy.", "known_errors": ["Against 15 barriers of small molecules on Ru, Rh, Ir and NiAl, derived from measurements (three are those of functionals that match molecular beams, one of them RPBE), the mean absolute error was 0.41 eV (46% of the mean size) in rev-vdW-DF2, 0.50 (55%) in r²SCAN+rVV10, 0.35 (39%) in optB88-vdW and 0.16 (18%) in RPBE. On average rev-vdW-DF2 put the 7 from the gas 0.56 eV (77%) too low, the 5 splittings on the surface 0.29 eV (31%) too low and the 3 recombinations 0.28 eV (22%) too high. In rev-vdW-DF2, 29 differences between them of over 0.2 eV (0.87 on average) were 58% off, and 86% had the right sign. So rev-vdW-DF2 missed our pass mark (0.2 eV and 25%, with differences under 50% off and 85% right in sign). RPBE met it. Trends between faces are barely tested. No measured case had a halogen, a precursor or a large ligand, or was on Mo or a silicide.", "In all 26 whole reactions that were checked against tabulated enthalpies (of metal halides, carbonyls and RuO₄), all four methods put the way from the gaseous precursor to the film too far uphill, by a mean 1.6 to 1.9 eV a molecule (47% to 57% of the mean size). Their spread doesn't show this error, and how it's shared among the steps is unknown.", "A random 162 steps were searched again on PET-MAD alone, about three times as hard and from another seed. In rev-vdW-DF2 its top was over 0.1 eV lower (about 14% of a typical barrier) in 24, and that much higher in 11. Only 10 of the lower ones were converged saddles that lead to the products, and those were at most 0.5 eV lower.", "As a test of the program alone, VASP made r²SCAN+rVV10 single points on the same structures for 1099 steps of smaller fragments without spin. Its barriers differed from our DFT code's by a mean 0.004 eV (0.6% of their mean size), and by at most 0.03."], "outcome": "The top is a saddle that was converged on DFT's forces, with a negative curvature along its mode. DFT relaxations from its two sides gave the structures before and after it. Those could stop at 0.05 eV/Å, so either may be a shelf and no true minimum. It's the highest point of a path of several stages, not all of which DFT followed.", "top_above_the_reactants_eV": {"rev-vdW-DF2": 0.97, "r²SCAN+rVV10": 1.14, "optB88-vdW": 1.11, "RPBE": 1.31, "range": "0.34 eV, 30% of their mean size (0.17 eV without RPBE)"}, "reaction_energy_eV": {"rev-vdW-DF2": 0.74, "r²SCAN+rVV10": 0.98, "optB88-vdW": 0.85, "RPBE": 0.84, "range": "0.24 eV, 28% of their mean size (0.24 eV without RPBE)", "signs": "agree"}, "rates": {"about": "By transition-state theory, at kT/h over the highest in free energy of the top and the two sides, with no tunnelling, diffusion or count of equivalent paths. Where two fragments meet, a constant is per site, and is to be multiplied by both coverages. The adsorbate's atoms vibrate harmonically on a rigid slab, with imaginary modes and those under 50 cm⁻¹ raised to that, which understates the entropy of what is loosely bound.", "°C": [200, 300, 400], "forward": {"rev-vdW-DF2_zero_point_change_to_the_top_eV": -0.09, "rev-vdW-DF2_prefactor_over_the_top_at_300_°C_per_s": "4.6e+12", "log10_rate_constant_per_s": {"rev-vdW-DF2": [3.2, 4.9, 6.1], "r²SCAN+rVV10": [1.4, 3.4, 4.8], "optB88-vdW": [1.7, 3.7, 5.0], "RPBE": [-0.4, 1.9, 3.6], "range": [3.6, 3.0, 2.5], "range_without_RPBE": [1.8, 1.5, 1.3]}}, "backward": {"rev-vdW-DF2_zero_point_change_to_the_top_eV": -0.11, "rev-vdW-DF2_prefactor_over_the_top_at_300_°C_per_s": "2.3e+11", "log10_rate_constant_per_s": {"rev-vdW-DF2": [10.1, 10.3, 10.4], "r²SCAN+rVV10": [10.9, 11.0, 11.0], "optB88-vdW": [9.8, 10.0, 10.2], "RPBE": [7.6, 8.3, 8.7], "range": [3.3, 2.7, 2.3], "range_without_RPBE": [1.1, 1.0, 0.8]}}}, "in_rev-vdW-DF2": {"apart": {"RhF*": "Rh to 2 Rh and 2 Si; F to 1 Si", "H*": "H to 1 Si", "Rh*": "Rh to 4 Rh and 2 Si", "HF*": "no bond to the slab"}, "along_the_path": {"before": {"eV_against_the_top_on_the_structures_mesh": -0.23, "parting_Rh1–F2_Å": 1.95, "forming_F2–H3_Å": 2.59, "bonded": "Rh to 4 Rh and 2 Si; H to 1 Rh"}, "top": {"eV_against_the_top_on_the_structures_mesh": 0.0, "parting_Rh1–F2_Å": 2.09, "forming_F2–H3_Å": 1.43, "bonded": "Rh to 4 Rh and 2 Si; H to 1 Rh"}, "after": {"eV_against_the_top_on_the_structures_mesh": -0.42, "parting_Rh1–F2_Å": 2.41, "forming_F2–H3_Å": 0.97, "bonded": "Rh to 4 Rh and 2 Si"}}, "at_the_top": {"bonds_to_the_slab_Å": {"Rh1–Si(s)": [2.2, 2.37], "Rh1–Rh(s)": [2.68, 2.69, 2.83, 3.03], "H3–Rh(s)": [1.72]}, "own_bonds_Å": {"Rh1–F2": 2.09}, "bader_charge_e": -0.79, "bader_charges_e": {"Rh1": -0.39, "F2": -0.62, "H3": 0.23}, "work_function_eV": {"clean": 4.84, "with_it": 5.05}, "d_band_centre_of_the_bonded_atoms_when_clean_eV": -2.06, "largest_move_of_a_slab_atom_Å": 0.44, "wavenumbers_cm-1": "537i 93 125 159 199 262 459 622 1069", "structure_Å": "Rh1 0.00 0.00 0.88; F2 0.66 1.56 2.11; H3 1.44 1.73 0.91; Si(s) -0.28 0.08 -1.47; Rh(s) -2.56 -0.23 -0.73; Rh(s) 1.77 1.26 -0.70; Rh(s) -0.85 2.31 -0.51; Rh(s) -0.52 -2.21 -0.57; Si(s) 1.72 -1.25 0.33"}}, "doubts": ["Some of these results are doubtful; see the notes after them."], "notes_on_the_results": {"doubts": ["RhF* is 0.32 eV higher in rev-vdW-DF2 in the lowest pose found with no bond past the usual limit."]}, "run_times": ["a search for a fragment's poses with the learned potential PET-MAD (98 atoms): 190 s on 16 vCPUs (Intel Xeon).", "a search for a step's saddles with the learned potential PET-MAD, 2 runs (99 atoms): 1,937 to 4,136 s each on 16 vCPUs (AMD EPYC, Intel Xeon).", "rev-vdW-DF2 search for a saddle and its ends in our DFT code, with the learned potential PET-MAD choosing the steps, 3 runs (99 atoms): 761 to 1,188 s each on 16 vCPUs (AMD EPYC, Intel Xeon).", "rev-vdW-DF2 relaxation of a slab in our DFT code (96 atoms): 34 s on 16 vCPUs (AMD EPYC).", "rev-vdW-DF2 single point on a slab in our DFT code, with a search for lower electronic states, 3 runs (96 to 99 atoms): 20 to 232 s each on 16 vCPUs (AMD EPYC).", "r²SCAN+rVV10 single point on a slab in our DFT code, with a search for lower electronic states, 2 runs (96 to 99 atoms): 98 to 212 s each on 16 vCPUs (AMD EPYC, Intel Xeon).", "optB88-vdW single point on a slab in our DFT code, with a search for lower electronic states, 2 runs (96 to 99 atoms): 34 to 41 s each on 16 vCPUs (AMD EPYC).", "RPBE single point on a slab in our DFT code, with a search for lower electronic states, 2 runs (96 to 99 atoms): 19 to 34 s each on 16 vCPUs (AMD EPYC).", "searches for saddles and their ends with a learned potential, and not DFT (99 atoms): 39 s on one shared H100.", "rev-vdW-DF2 force constants of an adsorbate by finite differences in our DFT code (99 atoms): 302 s on 16 vCPUs (AMD EPYC)."]}